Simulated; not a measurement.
{"formula": "Cs2MnGeCl6", "space_group": "Fm-3m", "property": "effective masses", "method": {"name": "r²SCAN+U+rVV10 without spin–orbit coupling or phonons, as the bare bands' conductivity masses, averaged over each edge's carriers at 300 K", "program": "The DFT code and BoltzTraP2 26.3.1", "known_error": "We have no test on magnets, whose masses depend strongly on the functional and the U."}, "notes": ["The distance to the next band is the least at one k-point, among the states within 0.1 eV of the edge.", "The masses are averaged over magnetic domains.", "The moments are held in their order, which a real crystal may have lost at 300 K. Another order, even of nearly the same energy, can halve or double a heavy mass.", "These masses can depend strongly on the U, and with the same U two codes differed by a quarter in one of our tests. Real carriers in such a crystal may hop as small polarons, which are left out.", "The remaining notes are on the crystal's structure and ground state.", "In our tests on five chlorides and bromides, the gap in r²SCAN with a U was up to 1.5 eV too narrow.", "r²SCAN+U+rVV10 can choose the wrong magnetic order, or give one to a crystal that really has none."], "values": {"electron_mass_mₑ": 0.5, "electron_density_of_states_mass_mₑ": 1.2, "effective_density_of_conduction_states_at_300_K_per_cm3": 3.2e+19, "distance_to_the_next_conduction_band_of_its_spin_eV": 0.48, "hole_mass_mₑ": 1.2, "hole_density_of_states_mass_mₑ": 2.5, "effective_density_of_valence_states_at_300_K_per_cm3": 9.8e+19, "distance_to_the_next_valence_band_of_its_spin_eV": 0.39}, "structure": {"cell": {"a": 10.339}, "sites": [["Cs", "8c", 0.25, 0.25, 0.25], ["Mn", "4a", 0, 0, 0], ["Ge", "4b", 0.5, 0.5, 0.5], ["Cl", "24e", 0.2446, 0, 0]], "relaxed_in": "r²SCAN+U+rVV10 (U = 1.7 eV on Mn)", "starting_structure": "a calculated one from the Open Quantum Materials Database"}, "ground_state": {"method": "r²SCAN+U+rVV10", "program": "dft", "energy_above_hull_meV_per_atom": 21, "magnetic_order": "antiferromagnetic"}, "notes_on_the_results": {"notes": ["The magnetic cell is twice as large as the crystal's primitive cell. That folds the bands, so the next band can be the same one, brought from another wavevector."]}, "run_times": {"this_property": ["r²SCAN+U+rVV10 single point with band energies, 6 runs (20 atoms, 108 k-points, spin-polarised): from 24 s (bands at 16 k-points) to 3.2 min (bands at 320 k-points) on 16 vCPUs (Intel Xeon), summing to 8.6 min.", "BoltzTraP2, band interpolation and Boltzmann transport (20 atoms, 8 bands, 414 irreducible k-points): 8 s on 4 vCPUs (AMD EPYC).", "Together these used 2.3 vCPU-hours."]}}